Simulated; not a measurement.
{"formula": "ZrNiAuAl", "space_group": "P-6m2", "property": "optical response and colour of a metal", "method": {"name": "r²SCAN", "program": "dft", "known_error": "In our tests on 21 metals, its reflectance near 633 nm missed the measured one by 4 percentage points in the median, but by 19 to 28 in copper, TiN and AuAl₂, and in an earlier test by 38 in VN."}, "notes": ["The spectrum is that of independent particles, without local fields or spin–orbit coupling. The free electrons' damping isn't calculated, but taken as 0.1 eV. The transitions between bands are smeared by 0.1 eV, and their lifetimes, which would smooth peaks and dips, are left out.", "A reflectance is a flat surface's at normal incidence, and the colour is that of its mirror reflection in daylight. They and ε are means over polarisations. The film is free-standing and has that mean ε, and the sunlight is AM1.5G. The sphere is far smaller than the wavelength, and a value for a range is a mean over photon energy.", "r²SCAN puts the filled d bands of Au too high, so any transitions from them begin too low, in a true metal by some tenths of an eV.", "The lowest plasmon is taken as the first energy at which ε₁ rises through zero with an ε₂ under 2, or under 5 if that zero is sharp. The strongest peak of energy loss can lie far higher. Over 8 eV ε₁ often grazes zero, so the plasmon can be many eV wide, and another zero could have counted. Its energy hasn't been tested against measurement."], "values": {"unscreened_plasma_energy_of_free_electrons_eV": 3.0, "least_unscreened_plasma_energy_over_polarisations_eV": 1.8, "polarisation_of_plasmon_and_onset": "across c", "lowest_plasmon_eV": 14.76, "interband_onset_eV": null, "reflectance_percent": {"450 nm": 50, "550 nm": 49, "633 nm": 44, "650 nm": 43}, "permittivity_at_633_nm": {"ε1": 15, "ε2": 14}, "interband_ε2": {"0.5 eV": 18, "0.75 eV": 25, "1 eV": 32, "1.25 eV": 19, "1.5 eV": 15, "2 eV": 16, "3 eV": 18, "5 eV": 11}, "colour_CIELAB": {"L*": 75, "a*": -3, "b*": -2, "C*": 4}, "sunlight_absorbed_by_an_opaque_piece_percent": 51, "daylight_through_a_10_nm_film_percent": 21, "width_of_hyperbolic_range_eV": 0.07, "absorption_of_a_small_sphere_in_water_um2_per_um3": {"400 to 700 nm": 10, "700 to 1350 nm": 6.0}, "mean_interband_ε2_from_800_to_2500_nm": 23}, "structure": {"cell": {"a": 4.255, "c": 8.385}, "sites": [["Zr", "1a", 0, 0, 0], ["Zr", "1d", "1/3", "2/3", 0.5], ["Ni", "2g", 0, 0, 0.3354], ["Au", "2h", "1/3", "2/3", 0.1689], ["Al", "2i", "2/3", "1/3", 0.288]], "relaxed_in": "r²SCAN", "starting_structure": "a calculated one from the Open Quantum Materials Database"}, "ground_state": {"method": "r²SCAN", "program": "dft", "energy_above_hull_meV_per_atom": 43, "magnetic_order": "none"}, "notes_on_the_results": {"notes": ["The free electrons' plasma energy is 3.00 eV (3.4 across c and 1.8 along c). The plasmon is given for light polarised across c, where the crystal conducts best. That polarisation's ε₁ first rises through zero at 0.58 eV, but with an ε₂ of 19 that is too damped to count as a plasmon. The lowest zero that is sharp, or has little loss, is the plasmon at 14.76 eV.", "Up to 8 eV, the mean ε₂ of the transitions between bands has local peaks of 37 at 0.9 eV and 25 at 2.5 eV. For light polarised across c, the ε₂ of the transitions between bands is already over 1 at 0.3 eV, the lowest energy that is looked at, so no onset is given. A clear window, in which it stays under 1 just above the plasmon, is looked for only where the plasmon lies under 5 eV.", "Between 0.5 and 5 eV, a small sphere of it in water absorbs with its most prominent peak at 1.49 eV, where its cross-section for each volume is 8.9 μm² per μm³ and ε is 2.9 + 11i for the polarisation that absorbs most. By 5 eV that cross-section has risen further, to 51. The sphere's plasmon needs ε₁ near −3.5 and a small ε₂.", "From 0.37 eV to 0.44 eV the crystal is hyperbolic: ε₁ is negative for one polarisation and positive for another, and in both larger in size than ε₂. The loss matters least at 0.40 eV, where ε is −39 + 29i across c and 27 + 24i along c. Its lower end is set by the positive ε₁, and just beyond it ε is 21 + 22i along c. Its upper end is set by the negative ε₁, and just beyond it ε is −23 + 24i across c."]}, "run_times": {"this_property": ["r²SCAN single point with independent-particle optics (8 atoms, 600 k-points, 113 bands, k·p interpolation between the k-points): 1.9 min on 4 vCPUs (Intel Xeon)."]}}